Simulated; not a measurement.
{"formula": "CuRh2Se4", "space_group": "C2/m", "property": "plasma frequency and Fermi velocity", "method": {"name": "r²SCAN", "program": "The DFT code and BoltzTraP2 26.3.1", "known_error": "In our tests on 28 metals, its plasma frequencies missed the measured ones by 13% in the median and were mostly too high, most of all in the magnets Fe and FeSn, at 1.7 and 2.6 times the measured."}, "notes": ["BoltzTraP2 interpolated the bands from 434 irreducible k-points. The sums over the Fermi surface are at 300 K, without spin–orbit coupling. The plasma frequency is Drude's, unscreened. All electrons are taken to have one mean free path λ, which isn't calculated. Correlations that make electrons heavier are left out."], "structure": {"cell": {"a": 12.616, "b": 3.766, "c": 6.447, "beta": 121.34}, "sites": [["Cu", "2a", 0, 0, 0], ["Rh", "4i", 0.2554, 0, 0.2643], ["Se", "4i", 0.1295, 0, 0.463], ["Se", "4i", 0.3667, 0, 0.0343]], "relaxed_in": "r²SCAN", "starting_structure": "a calculated one from the Alexandria database"}, "values": {"plasma_frequency_eV": 3.06, "rms_fermi_velocity_1e5_m_per_s": 3.61, "resistivity_times_mean_free_path_1e-16_ohm_m2": 21.4, "lowest_plasma_frequency_eV": 2.54, "highest_plasma_frequency_eV": 3.47, "resistivity_times_mean_free_path_along_best_axis_1e-16_ohm_m2": 16.9, "resistivity_times_mean_free_path_along_worst_axis_1e-16_ohm_m2": 31.2}, "ground_state": {"method": "r²SCAN", "program": "dft", "energy_above_hull_meV_per_atom": 83, "magnetic_order": "none"}, "notes_on_the_results": {"notes": ["The plasma frequency is 3.47 eV along b, 3.09 at 18° from a and 2.54 at 18° from the normal to the ab plane, with a root mean square of 3.06. On their own k-mesh, these sums have 0.51 states per eV and atom at the Fermi level.", "The resistivity times λ is 16.9 × 10⁻¹⁶ Ω m² along b, 20.5 at 2° from [10−1] and 31.2 at 21° from the normal to the ab plane, with a harmonic mean of 21.4.", "The remaining notes are on the crystal's structure and ground state.", "The crystal lies 83 meV per atom above another structure of this formula, one from the Materials Project in space group Fd-3m."]}, "run_times": {"this_property": ["r²SCAN single point with band energies, 3 runs (7 atoms, 384 k-points): from 12 s (bands at 153 k-points) to 21 s (bands at 434 k-points) on 16 vCPUs (Intel Xeon), summing to 46 s.", "BoltzTraP2, band interpolation and Boltzmann transport, 2 runs (7 atoms, 3 bands): 2 s (153 irreducible k-points) and 2 s (434 irreducible k-points) on 4 vCPUs (AMD EPYC).", "Together these used 13 vCPU-minutes."]}}